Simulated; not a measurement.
{"formula": "ScNiAlN", "space_group": "P4/nmm", "property": "relaxed structure and formation energy", "method": {"name": "r²SCAN", "program": "dft", "known_error": "On compounds other than oxides and halides in our tests, it missed measured formation enthalpies by 0.06 eV per atom and volumes by 1.6% on average. Its competing phases and elements may have used any of our builds. Put on one zero, their energies agreed within 0.13 meV per atom in nine of ten, but about one magnetic run in fifty ended in another state."}, "notes": ["The hull is built from a list of measured and predicted phases of these elements, in the same method. Most of those were relaxed by a learned potential and then loosely by DFT, which in a few left the potential's cell as it was.", "In our tests the cohesive energies of 22 transition metals missed by 0.4 eV per atom on average, and a compound carries its elements' errors in proportion.", "The states at the Fermi level are averaged over about 0.1 eV.", "Our list of phases has no other structure of this formula, so none was compared."], "caution": "Some of these results are doubtful; see the notes after them.", "structure": {"origin_choice": 2, "cell": {"a": 3.351, "c": 9.131}, "sites": [["Sc", "2c", 0.25, 0.25, 0.3838], ["Ni", "2a", 0.75, 0.25, 0], ["Al", "2c", 0.25, 0.25, 0.8211], ["N", "2c", 0.25, 0.25, 0.6145]], "relaxed_in": "r²SCAN", "before_relaxation": {"source": "a guess, made by putting other elements into a structure that a learned potential had relaxed, and scaling its cell", "space_group": "P4/nmm", "origin_choice": 2, "cell": {"a": 3.58, "c": 7.857}, "sites": [["Sc", "2c", 0.25, 0.25, 0.3421], ["Ni", "2a", 0.75, 0.25, 0], ["Al", "2c", 0.25, 0.25, 0.8325], ["N", "2c", 0.25, 0.25, 0.6341]]}}, "values": {"formation_energy_eV_per_atom": -1.048, "energy_above_hull_meV_per_atom": 380, "cohesive_energy_eV_per_atom": 5.31, "band_gap_eV": 0.0, "states_at_fermi_level_per_eV_per_atom": 0.35, "unenhanced_sommerfeld_coefficient_mJ_per_K2_per_mol_of_atoms": 0.82, "density_g_per_cm3": 4.69, "volume_Å3_per_atom": 12.81, "magnetic_order": "none", "dimensions_of_bonding": 3, "is_polar": false, "nearest_neighbours_Å": {"Al–N": 1.89, "Sc–N": 2.11, "Ni–Al": 2.34}, "neighbours": {"Sc": "5 N (1 at 2.11 and 4 at 2.37 Å), 4 Al at 3.02 Å and 8 Sc (4 at 3.18 and 4 at 3.35 Å)", "Ni": "4 Al at 2.34 Å and 4 Ni at 2.37 Å", "Al": "1 N at 1.89 Å, 4 Ni at 2.34 Å and 4 Sc at 3.02 Å", "N": "1 Al at 1.89 Å and 5 Sc (1 at 2.11 and 4 at 2.37 Å) [NAlSc₅ octahedron, uneven bonds]"}, "shortest_distances_of_other_pairs_Å": {"Al–Al": 3.35, "Sc–Ni": 3.88}, "lowest_mixture_of_other_formulas": [{"formula": "NiAl", "space_group": "Pm-3m", "share_of_atoms": 0.5, "formation_energy_eV_per_atom": -0.676, "structure_is_from": "the Materials Project"}, {"formula": "ScN", "space_group": "Fm-3m", "share_of_atoms": 0.5, "formation_energy_eV_per_atom": -2.18, "structure_is_from": "the Materials Project"}], "energy_above_that_mixture_meV_per_atom": 380}, "notes_on_the_results": {"notes": ["DFT reaches this structure both by itself and after a learned potential has taken the relaxation's first steps. No distortion of lower symmetry was looked for, except any that an order of spins or orbitals brings, so the crystal may be unstable against one.", "The crystal's relaxation moved far from the starting structure.", "Through its 5 N, Sc shares edges with 8 Sc, and corners with 4 Sc (Sc–N–Sc 179°). That count leaves out Ni and Al.", "The formation energy is relative to hcp Sc (ferromagnetic in r²SCAN, unlike the real metal; the moments lower that metal by about 40 meV per Sc atom), ferromagnetic fcc Ni, fcc Al and N₂ molecules.", "No lower state came from starting with parallel or opposed spins. The first, coarse run had moments, which died in the relaxation."]}, "run_times": {"relaxation_and_ground_state": ["The learned potential PET-OMat, first guess at the structure, which DFT may not use (8 atoms): 10 s on 4 vCPUs (AMD EPYC).", "r²SCAN single point, 11 runs: from 7 s (8 atoms, 324 k-points, light settings) to 20 s (16 atoms, 162 k-points, spin-polarised, light settings) on 4 vCPUs (AMD EPYC), summing to 2.0 min.", "r²SCAN single point, 2 runs (16 atoms, spin-polarised, light settings): 11 s (192 k-points) and 35 s (200 k-points) on 16 vCPUs (AMD EPYC).", "r²SCAN relaxation, 2 runs (8 atoms, 384 k-points, spin-polarised, 6 steps): 12 to 15 s each on 16 vCPUs (AMD EPYC).", "r²SCAN relaxation, 2 runs (8 atoms): 9 s (128 k-points, 4 steps) and 14 s (144 k-points, 8 steps) on 4 vCPUs (AMD EPYC).", "r²SCAN single point with band energies (8 atoms, 432 k-points, bands at 205 k-points): 14 s on 4 vCPUs (AMD EPYC).", "Together these used 30 vCPU-minutes."]}}